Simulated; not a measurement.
{"formula": "PbCo2(HPO4)(PO4)(OH)·H2O", "space_group": "P2_1/m", "property": "electric field gradients and quadrupole couplings", "method": {"name": "r²SCAN+U (U = 2.3 eV on Co)", "program": "dft", "known_error": "In our tests on 74 crystals, none a known magnet or with a U, 83 quadrupole couplings lay typically 10% from the measured ones, but small ones can be far off, and in four salts with nearly degenerate d orbitals Fe's Mössbauer splittings were mostly 1.6 to 3 times too large."}, "notes": ["The gradients are for atoms at rest. Vzz is the tensor's principal value of largest size. A coupling is the size of eQVzz/h, for the isotope's tabulated quadrupole moment Q (Stone, IAEA, INDC(NDS)-0833, 2021). A site's number counts its element's sites in the structure's order.", "Spin–orbit coupling is left out, which can move the gradients at and beside Pb. In our tests it moved some heavy elements' by next to nothing, and Bi's in Bi₂Se₃ by over half.", "We haven't compared a gradient at Pb with measurement, so the known error doesn't cover it.", "The gradients are those of the magnetic state, whose order, uneven filling of the orbitals or slight distortion can give a site a gradient or an asymmetry that the structure's symmetry forbids. Where it makes a site's atoms differ, the largest is given. An NQR line leaves out the hyperfine field of that order, which would split it.", "Our tests had no ²H. Where water or a CH₃, NH₃ or NH₄ group turns, a measured coupling is an average, and can be far smaller.", "The remaining notes are on the crystal's structure and ground state.", "In our tests on oxides, the gap in r²SCAN with a U missed measured ones by 0.5 eV on average, and was about as often too wide as too narrow.", "r²SCAN+U can choose the wrong magnetic order, or give one to a crystal that really has none."], "caution": "Some of these results are doubtful; see the notes after them.", "structure": {"cell": {"a": 7.45, "b": 6.302, "c": 8.927, "beta": 114.03}, "sites": [["Pb", "2e", 0.4905, 0.25, 0.2651], ["Co", "2a", 0, 0, 0], ["Co", "2c", 0, 0, 0.5], ["H", "2e", 0.0521, 0.25, 0.2849], ["H", "2e", 0.2531, 0.25, 0.4623], ["H", "2e", 0.589, 0.25, 0.8825], ["H", "2e", 0.8075, 0.25, 0.1087], ["P", "2e", 0.2741, 0.25, 0.8248], ["P", "2e", 0.7106, 0.25, 0.6614], ["O", "2e", 0.1078, 0.25, 0.4123], ["O", "2e", 0.1793, 0.25, 0.9485], ["O", "2e", 0.4961, 0.25, 0.5347], ["O", "2e", 0.5052, 0.25, 0.9424], ["O", "2e", 0.842, 0.25, 0.5634], ["O", "2e", 0.9361, 0.25, 0.1075], ["O", "4f", 0.2341, 0.0472, 0.7229], ["O", "4f", 0.2509, 0.5525, 0.2265]], "relaxed_in": "r²SCAN+U (U = 2.3 eV on Co)", "starting_structure": "a measured one from the Crystallography Open Database"}, "values": {"sites": {"Pb": {"Vzz_1e21_V_per_m2": -15.1, "asymmetry": 0.39}, "Co1": {"Vzz_1e21_V_per_m2": 9.55, "asymmetry": 0.82, "Vzz_axis": "at 74° to its shortest bond (to O)", "isotope": "59Co", "quadrupole_coupling_size_MHz": 97.0, "highest_NQR_line_MHz": 19.3}, "Co2": {"Vzz_1e21_V_per_m2": 9.58, "asymmetry": 0.9, "isotope": "59Co", "quadrupole_coupling_size_MHz": 97.3, "highest_NQR_line_MHz": 19.0}, "H1": {"Vzz_1e21_V_per_m2": 1.6, "asymmetry": 0.22, "isotope": "2H", "quadrupole_coupling_size_MHz": 0.111, "highest_NQR_line_MHz": 0.089}, "H2": {"Vzz_1e21_V_per_m2": 3.0, "asymmetry": 0.1, "isotope": "2H", "quadrupole_coupling_size_MHz": 0.207, "highest_NQR_line_MHz": 0.16}, "H3": {"Vzz_1e21_V_per_m2": 3.85, "asymmetry": 0.13, "isotope": "2H", "quadrupole_coupling_size_MHz": 0.266, "highest_NQR_line_MHz": 0.208}, "H4": {"Vzz_1e21_V_per_m2": 4.35, "asymmetry": 0.03, "isotope": "2H", "quadrupole_coupling_size_MHz": 0.3, "highest_NQR_line_MHz": 0.227}, "P1": {"Vzz_1e21_V_per_m2": 4.36, "asymmetry": 0.03}, "P2": {"Vzz_1e21_V_per_m2": -0.81, "asymmetry": 0.2}, "O1": {"Vzz_1e21_V_per_m2": -8.82, "asymmetry": 0.98, "isotope": "17O", "quadrupole_coupling_size_MHz": 5.46, "highest_NQR_line_MHz": 1.45}, "O2": {"Vzz_1e21_V_per_m2": 8.71, "asymmetry": 0.09, "isotope": "17O", "quadrupole_coupling_size_MHz": 5.39, "highest_NQR_line_MHz": 1.61}, "O3": {"Vzz_1e21_V_per_m2": 8.66, "asymmetry": 0.41, "isotope": "17O", "quadrupole_coupling_size_MHz": 5.36, "highest_NQR_line_MHz": 1.56}, "O4": {"Vzz_1e21_V_per_m2": 12.9, "asymmetry": 0.95, "isotope": "17O", "quadrupole_coupling_size_MHz": 7.99, "highest_NQR_line_MHz": 2.13}, "O5": {"Vzz_1e21_V_per_m2": 9.24, "asymmetry": 0.31, "isotope": "17O", "quadrupole_coupling_size_MHz": 5.72, "highest_NQR_line_MHz": 1.69}, "O6": {"Vzz_1e21_V_per_m2": 11.0, "asymmetry": 0.03, "isotope": "17O", "quadrupole_coupling_size_MHz": 6.78, "highest_NQR_line_MHz": 2.03}, "O7": {"Vzz_1e21_V_per_m2": 8.84, "asymmetry": 0.42, "isotope": "17O", "quadrupole_coupling_size_MHz": 5.47, "highest_NQR_line_MHz": 1.59}, "O8": {"Vzz_1e21_V_per_m2": 8.56, "asymmetry": 0.44, "isotope": "17O", "quadrupole_coupling_size_MHz": 5.3, "highest_NQR_line_MHz": 1.53}}}, "ground_state": {"method": "r²SCAN+U", "program": "dft", "energy_above_hull_meV_per_atom": 0, "magnetic_order": "ferrimagnetic", "kind_of_order_is_decided_in_this_method": false}, "notes_on_the_results": {"notes": ["By Löwdin's projections, Co1's d orbitals hold 7.22 electrons, and dxy + dx²−y² − (dxz + dyz)/2 − dz² is +0.29, with z along the axis of Vzz; Co2's d orbitals hold 7.21 electrons, and dxy + dx²−y² − (dxz + dyz)/2 − dz² is +0.35, with z along the axis of Vzz. These counts move charge from anions to cations, so they compare only between sites with like neighbours, and to about 0.03 electron. A positive imbalance makes Vzz more positive, but uneven p orbitals, which aren't counted, often outweigh it.", "Where the asymmetry is near 1, Vzz's sign and axis say little.", "The remaining notes are on the crystal's structure and ground state.", "The magnetic order is undecided, since the lowest states are too close to rank with confidence.", "The electrons with a U may settle in several states, and this is the lowest that a search found in this cell."]}, "run_times": {"this_property": ["r²SCAN+U single point with electric field gradients (38 atoms, 120 k-points, spin-polarised): 2.0 min on 16 vCPUs (AMD EPYC).", "r²SCAN+U single point (38 atoms, 120 k-points, spin-polarised): 2.8 min on 16 vCPUs (AMD EPYC).", "Together these used 77 vCPU-minutes."]}}